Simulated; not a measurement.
{"formula": "Rb2YPuSe4", "space_group": "P2/m", "property": "orbital make-up of the electronic states", "method": {"name": "r²SCAN+rVV10, with Löwdin's projections of the states", "program": "our DFT code", "known_error": "In our tests on 61 crystals, our DFT code and VASP agreed within 0.05 eV on a centre and 1 point on a share nine times in ten, but another choice of orbitals often changes a share by 10 to 60% of itself, and typically moves a centre by 0.1 eV, or by 0.3 for an early metal's d and 0.7 for a metal's p."}, "notes": ["Our DFT code projects the states on free atoms' orbitals, made orthogonal by Löwdin's method, and our own script averages over energy, so counts and shares are approximate.", "A shell's centre is the mean energy of the middle 80% of its filled states, over all its element's atoms, and its marks are the means around their 10% and 90% points. Its count includes its share of the bonds, so a formally empty shell has one too.", "Energies are from the valence-band top, and states are counted down to −12 eV, or −17 for Rb 4p, Y 4d, Pu 6d and Se 4p. A shell may have gaps between its marks, so its centre is a mean and needn't be a level. Weight in a distant band can pull a mark far out, and the centre too.", "In reality the 5f states of Pu are much changed by spin–orbit coupling and by correlation, which are left out, so their figures are only a rough guide.", "The shares of the highest filled and the lowest empty state are means over any states that are degenerate with them. Those within 0.3 eV can differ, since a flatter band nearby can outweigh that state.", "The rest of the states lies in shells that aren't named, such as most elements' outer s, or in no orbital, as between the atoms. Most metals' empty p shells aren't projected on, so their neighbours' counts and shares take in part of that weight.", "The d shells of Y and Pu are wide enough to take in part of the neighbours' states, so their weight in the filled states can be too high.", "These states are calculated without spin–orbit coupling, which would split Rb 4p and Se 4p.", "The remaining notes are on the crystal's structure and ground state.", "A partly filled 5f shell has several states in r²SCAN, and a calculation can end in one that is up to 0.1 eV per atom above the lowest, with another gap and another ranking of the magnetic orders.", "r²SCAN puts the filled 5f levels of plutonium too high and the empty ones too low, so the real gap may be much wider than r²SCAN's.", "r²SCAN+rVV10 can choose the wrong magnetic order, or give one to a crystal that really has none."], "caution": "The crystal's structure or ground state is in some doubt; see the notes after the results.", "values": {"filled_shells": {"Rb 4p": {"electrons_per_atom": 6.0, "centre_eV": -11.5, "lower_mark_eV": -11.9, "upper_mark_eV": -11.3}, "Y 4d": {"electrons_per_atom": 1.7, "centre_eV": null, "lower_mark_eV": null, "upper_mark_eV": -2.1}, "Pu 6d": {"electrons_per_atom": 2.0, "centre_eV": null, "lower_mark_eV": null, "upper_mark_eV": -2.2}, "Pu 5f": {"electrons_per_atom": 5.3, "centre_eV": -0.78, "lower_mark_eV": -2.1, "upper_mark_eV": -0.3}, "Se 4p": {"electrons_per_atom": 4.8, "centre_eV": -2.53, "lower_mark_eV": -3.6, "upper_mark_eV": -1.6}}, "shares_within_0.3_eV_of_the_valence_band_top_percent": {"Pu 5f": 90, "Se 4p": 8, "Y 4d": 1, "the rest": 1}, "shares_within_0.3_eV_of_the_conduction_band_bottom_percent": {"Pu 5f": 90, "Se 4p": 5, "Y 4d": 3, "Pu 6d": 1, "the rest": 2}, "shares_of_the_highest_filled_state_percent": {"Pu 5f": 50, "Se 4p": 49, "the rest": 1}, "shares_of_the_lowest_empty_state_percent": {"Pu 5f": 98, "Se 4p": 1, "the rest": 1}, "other_spins_edge_below_the_valence_band_top_eV": 1.22, "other_spins_edge_above_the_conduction_band_bottom_eV": 0.79, "top_and_bottom_have_opposite_spins": false}, "structure": {"cell": {"a": 7.361, "b": 4.277, "c": 8.246, "beta": 107.38}, "sites": [["Rb", "1a", 0, 0, 0], ["Rb", "1e", 0.5, 0.5, 0], ["Y", "1f", 0, 0.5, 0.5], ["Pu", "1g", 0.5, 0, 0.5], ["Se", "2m", 0.2282, 0, 0.6981], ["Se", "2n", 0.2623, 0.5, 0.3009]], "relaxed_in": "r²SCAN+rVV10", "starting_structure": "a calculated one from the Alexandria database"}, "ground_state": {"method": "r²SCAN+rVV10", "program": "our DFT code", "energy_above_hull_meV_per_atom": 1, "magnetic_order": "ferromagnetic", "kind_of_order_is_decided_in_this_method": false}, "notes_on_the_results": {"notes": ["Part of Y 4d lies far down, among the s bands, which pull its lower mark down to −11.1 eV, and can pull its centre too, which comes out at −3.44 eV, so neither is given as a value.", "Part of Pu 6d lies far down, among the s bands, which pull its lower mark down to −12.8 eV, and can pull its centre too, which comes out at −4.54 eV, so neither is given as a value.", "The highest energy at which Rb 4p holds most of the states is −11.07 eV, and the next band begins 6.80 eV above that.", "The remaining notes are on the crystal's structure and ground state.", "The ground state's moments on plutonium are the spins alone, without the orbital moments that spin–orbit coupling brings. The real moments on plutonium, and their order, may be quite different, or they may vanish.", "The magnetic order is undecided, since the lowest states are too close to rank with confidence.", "The gap depends on the order: in r²SCAN+rVV10 and on the same k-points, another state, with opposed spins and no net moment, has a gap that is 0.35 eV wider."]}, "run_times": {"this_property": ["Our DFT code, r²SCAN+rVV10 single point with density of states (8 atoms, 112 k-points, 728-point k-mesh for the density of states, spin-polarised): 99 s on 16 vCPUs (Intel Xeon)."]}}